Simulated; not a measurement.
{"formula": "C18H16", "space_group": "C2/c", "property": "orbital make-up of the electronic states", "method": {"name": "r²SCAN+rVV10, with Löwdin's projections of the states", "program": "our DFT code", "known_error": "In our tests on 61 crystals, our DFT code and VASP agreed within 0.05 eV on a centre and 1 point on a share nine times in ten, but another choice of orbitals often changes a share by 10 to 60% of itself, and typically moves a centre by 0.1 eV, or by 0.3 for an early metal's d and 0.7 for a metal's p."}, "notes": ["Our DFT code projects the states on free atoms' orbitals, made orthogonal by Löwdin's method, and our own script averages over energy, so counts and shares are approximate.", "A shell's centre is the mean energy of the middle 80% of its filled states, over all its element's atoms, and its marks are the means around their 10% and 90% points. Its count includes its share of the bonds, so a formally empty shell has one too.", "Energies are from the valence-band top, and states are counted down to −12 eV, or −17 for C 2p. A shell may have gaps between its marks, so its centre is a mean and needn't be a level. Weight in a distant band can pull a mark far out, and the centre too.", "The shares of the highest filled and the lowest empty state are means over any states that are degenerate with them. Those within 0.3 eV can differ, since a flatter band nearby can outweigh that state.", "The rest of the states lies in shells that aren't named, such as most elements' outer s, or in no orbital, as between the atoms.", "The remaining notes are on the crystal's structure and ground state.", "In a crystal of molecules, the gap in r²SCAN+rVV10 was typically 35 to 45% narrower than by G₀W₀ in our tests."], "values": {"filled_shells": {"C 2p": {"electrons_per_atom": 3.1, "centre_eV": -5.66, "lower_mark_eV": -11.9, "upper_mark_eV": -1.9}, "H 1s": {"electrons_per_atom": 0.7, "centre_eV": -6.03, "lower_mark_eV": -10.3, "upper_mark_eV": -3.2}}, "shares_within_0.3_eV_of_the_valence_band_top_percent": {"C 2p": 91, "H 1s": 8, "the rest": 1}, "shares_within_0.3_eV_of_the_conduction_band_bottom_percent": {"C 2p": 92, "H 1s": 4, "the rest": 4}, "shares_of_the_highest_filled_state_percent": {"C 2p": 92, "H 1s": 7, "the rest": 1}, "shares_of_the_lowest_empty_state_percent": {"C 2p": 92, "H 1s": 4, "the rest": 5}}, "structure": {"cell": {"a": 13.423, "b": 5.242, "c": 16.443, "beta": 93.89}, "sites": [["C", "8f", 0.0719, 0.13, 0.1586], ["C", "8f", 0.11, 0.0386, 0.6033], ["C", "8f", 0.1277, 0.3245, 0.9077], ["C", "8f", 0.1292, 0.4595, 0.4713], ["C", "8f", 0.1311, 0.3241, 0.1941], ["C", "8f", 0.2093, 0.0137, 0.583], ["C", "8f", 0.2304, 0.348, 0.1756], ["C", "8f", 0.2313, 0.3206, 0.8792], ["C", "8f", 0.2336, 0.3462, 0.4749], ["H", "8f", -0.0052, 0.1102, 0.1739], ["H", "8f", 0.0623, 0.1861, 0.5766], ["H", "8f", 0.0726, 0.3151, 0.4547], ["H", "8f", 0.0719, 0.3585, 0.8571], ["H", "8f", 0.1003, 0.4571, 0.2363], ["H", "8f", 0.1093, 0.1405, 0.9343], ["H", "8f", 0.1122, 0.4668, 0.031], ["H", "8f", 0.2233, 0.0021, 0.7965]], "relaxed_in": "r²SCAN+rVV10", "starting_structure": "a measured one from the Crystallography Open Database"}, "ground_state": {"method": "r²SCAN+rVV10", "program": "our DFT code", "energy_above_hull_meV_per_atom": 133, "magnetic_order": "none"}, "notes_on_the_results": {"notes": ["The remaining notes are on the crystal's structure and ground state.", "Its volume ends 7% smaller than in the measured structure from which it began. The calculation leaves out thermal and zero-point expansion."]}, "run_times": {"this_property": ["Our DFT code, r²SCAN+rVV10 single point with density of states (68 atoms, 75 k-points, 576-point k-mesh for the density of states): 2.7 min on 16 vCPUs (Intel Xeon)."]}}